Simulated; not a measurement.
{"formula": "Ba2LuAuO6", "space_group": "Fm-3m", "property": "spin–orbit splittings at the band edges", "method": {"name": "r²SCAN with spin–orbit coupling", "program": "dft", "known_error": "In our tests on 11 semiconductors with no atom heavier than tellurium, r²SCAN's split-off energies were typically 5% under the measured ones (in Carrier and Wei, arXiv:cond-mat/0403409), while its gaps are usually too narrow, and its spin splittings have had only one test against measurement (Sakano et al., arXiv:1205.3005)."}, "notes": ["The bands, and so the gap, were made self-consistent with spin–orbit coupling, with no atom moved.", "The crystal has an inversion, which with time reversal keeps every level twofold, so no band's spins are split.", "r²SCAN puts lutetium's filled 4f level too high, so it may form the valence top here or mix into it, where a real crystal's doesn't.", "Coordinates of k are in the reciprocal axes of the conventional cell.", "The remaining notes are on the crystal's structure and ground state.", "In our tests on compounds of Rh, Ir, Pd, Pt or Au with oxygen or a halogen, the gap in r²SCAN was typically 30 to 50% narrower than HSE06's, which may itself be too wide."], "structure": {"cell": {"a": 8.321}, "sites": [["Ba", "8c", 0.25, 0.25, 0.25], ["Lu", "4a", 0, 0, 0], ["Au", "4b", 0.5, 0.5, 0.5], ["O", "24e", 0.2595, 0, 0]], "relaxed_in": "r²SCAN", "starting_structure": "a calculated one from the Alexandria database"}, "values": {"r²SCAN_gap_without_the_coupling_eV": 1.9, "r²SCAN_gap_with_the_coupling_eV": 1.86, "valence_top_at": "near k = (0.83, 0, 0)", "conduction_bottom_at": "X", "valence_spin_splitting_meV": 0, "valence_spin_splitting_coefficient_α_eV_Å": 0, "conduction_spin_splitting_meV": 0, "conduction_spin_splitting_coefficient_α_eV_Å": 0}, "ground_state": {"method": "r²SCAN", "program": "dft", "energy_above_hull_meV_per_atom": 0, "magnetic_order": "none"}, "notes_on_the_results": {"notes": ["Without the coupling, neither edge is a threefold level that lies clear of the other bands, so no split-off energy is given."]}, "run_times": {"this_property": ["r²SCAN+SOC single point with band energies (10 atoms, 4×4×4 k-mesh, with a search for the band edges over many further k-points): 17 s on 16 vCPUs (Intel Xeon)."]}}